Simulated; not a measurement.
{"formula": "Sr2CaCu2O4Cl2", "space_group": "I4/mmm", "property": "relaxed structure and formation energy", "method": {"name": "r²SCAN", "program": "dft", "known_error": "On oxides and halides in our tests, it missed measured formation enthalpies by 0.07 eV per atom and volumes by 1% on average. Its competing phases and elements may have used any of our builds. Put on one zero, their energies agreed within 0.13 meV per atom in nine of ten, but about one magnetic run in fifty ended in another state."}, "notes": ["A learned potential took the relaxation's first steps, and DFT finished it. No distortion of lower symmetry was looked for, except any that an order of spins or orbitals brings, so the crystal may be unstable against one.", "The hull is built from a list of measured and predicted phases of these elements, in the same method. Most of those were relaxed by a learned potential and then loosely by DFT, which in a few left the potential's cell as it was.", "In our tests the cohesive energies of 22 transition metals missed by 0.4 eV per atom on average, and a compound carries its elements' errors in proportion.", "Our list of phases has no other structure of this formula, so none was compared.", "Its gap is called direct or indirect in the zone of the magnetic cell, which is twice as large as the crystal's primitive cell and folds its bands.", "r²SCAN can choose the wrong magnetic order, or give one to a crystal that really has none."], "caution": "Some of these results are doubtful; see the notes after them.", "structure": {"cell": {"a": 3.9, "c": 22.29}, "sites": [["Sr", "4e", 0, 0, 0.1466], ["Ca", "2a", 0, 0, 0], ["Cu", "4e", 0, 0, 0.4329], ["O", "8g", 0, 0.5, 0.0703], ["Cl", "4e", 0, 0, 0.2994]], "relaxed_in": "r²SCAN", "before_relaxation": {"source": "a calculated one from the Open Quantum Materials Database", "space_group": "I4/mmm", "cell": {"a": 3.905, "c": 21.811}, "sites": [["Sr", "4e", 0, 0, 0.15], ["Ca", "2a", 0, 0, 0], ["Cu", "4e", 0, 0, 0.4305], ["O", "8g", 0, 0.5, 0.0721], ["Cl", "4e", 0, 0, 0.2964]]}}, "values": {"formation_energy_eV_per_atom": -2.243, "energy_above_hull_meV_per_atom": 4, "cohesive_energy_eV_per_atom": 4.74, "band_gap_eV": 0.41, "gap_is_direct": false, "least_direct_gap_eV": 1.24, "density_g_per_cm3": 4.67, "volume_Å3_per_atom": 15.41, "magnetic_order": "antiferromagnetic", "kind_of_order_is_decided_in_this_method": true, "net_moment_μB_per_formula_unit": 0.0, "dimensions_of_bonding": 3, "is_polar": false, "nearest_neighbours_Å": {"Cu–O": 1.95, "Ca–O": 2.5, "Sr–O": 2.59, "Cu–Cl": 2.97}, "neighbours": {"Sr": "4 O at 2.59 Å, 5 Cl (4 at 3.01 and 1 at 3.41 Å), 1 Ca at 3.27 Å and 4 Cu at 3.28 Å", "Ca": "8 O at 2.50 Å [CaO₈ cube]", "Cu": "4 O at 1.95 Å and 1 Cl at 2.97 Å", "O": "2 Cu at 1.95 Å (176° apart), 2 Ca at 2.50 Å and 2 Sr at 2.59 Å", "Cl": "1 Cu at 2.97 Å and 5 Sr (4 at 3.01 and 1 at 3.41 Å)"}, "shortest_distances_of_other_pairs_Å": {"Cu–Cu": 2.99, "Ca–Cu": 3.14, "Sr–Sr": 3.9, "Ca–Ca": 3.9}, "lowest_mixture_of_other_formulas": [{"formula": "Sr2CuO2Cl2", "space_group": "I4/mmm", "share_of_atoms": 0.636, "formation_energy_eV_per_atom": -2.382, "structure_is_from": "the Materials Project"}, {"formula": "Ca2CuO3", "space_group": "Immm", "share_of_atoms": 0.218, "formation_energy_eV_per_atom": -2.418, "structure_is_from": "the Materials Project"}, {"formula": "CaCu3O4", "space_group": "Pm-3n", "share_of_atoms": 0.145, "formation_energy_eV_per_atom": -1.402, "structure_is_from": "the Materials Project"}], "energy_above_that_mixture_meV_per_atom": 4}, "notes_on_the_results": {"notes": ["Through its 4 O and 5 Cl, Sr shares faces with 4 Sr, 1 Ca and 4 Cu, edges with 4 Sr, and corners with 4 Sr, 4 Ca and 1 Cu. Through its 8 O, Ca shares faces with 2 Sr, edges with 4 Ca and 8 Cu, and corners with 8 Sr. Through its 4 O and 1 Cl, Cu shares faces with 4 Sr, edges with 4 Ca, and corners with 1 Sr and 4 Cu (Cu–O–Cu 176°).", "The strongest bonds, judged by their lengths, form a three-dimensional network, which would be layers without the Sr–Cl bonds of 3.41 Å or more.", "The formation energy is relative to fcc Sr (ferromagnetic in r²SCAN, unlike the real metal; the moments lower that metal by about 8 meV per Sr atom), fcc Ca, fcc Cu, O₂ molecules and Cl₂ molecules.", "Without a U, the gap in r²SCAN of a compound with moments on an open d shell can be several times too narrow."]}, "run_times": {"relaxation_and_ground_state": ["The learned potential PET-MAD, first guess at the structure, which DFT may not use (11 atoms): 9 s on 4 vCPUs (AMD EPYC).", "r²SCAN single point, 10 runs: from 6 s (11 atoms, 144 k-points, light settings) to 32 s (11 atoms, 144 k-points, spin-polarised, light settings) on 4 vCPUs (Intel Xeon), summing to 2.8 min.", "r²SCAN single point, 5 runs (22 atoms, spin-polarised): from 8 s (72 k-points, light settings) to 23 s (128 k-points) on 16 vCPUs, summing to 83 s.", "r²SCAN relaxation, 6 runs (spin-polarised): from 14 s (11 atoms, 256 k-points, 5 steps) to 23 s (11 atoms, 256 k-points, 4 steps) on 16 vCPUs (Intel Xeon), summing to 1.8 min.", "r²SCAN single point with band energies, 4 runs (22 atoms, 128 k-points, spin-polarised): from 16 s (bands at 5 k-points) to 58 s (bands at 77 k-points) on 16 vCPUs (Intel Xeon), summing to 2.5 min.", "Together these used 1.7 vCPU-hours."]}}